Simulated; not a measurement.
{"formula": "CrV2Te4", "space_group": "Cm", "property": "plasma frequency and Fermi velocity", "method": {"name": "r²SCAN", "program": "The DFT code and BoltzTraP2 26.3.1", "known_error": "In our tests on 28 metals, its plasma frequencies missed the measured ones by 13% in the median and were mostly too high, most of all in the magnets Fe and FeSn, at 1.7 and 2.6 times the measured."}, "notes": ["BoltzTraP2 interpolated the bands from 314 irreducible k-points. The sums over the Fermi surface are at 300 K, without spin–orbit coupling. The plasma frequency is Drude's, unscreened. All electrons are taken to have one mean free path λ, which isn't calculated. Correlations that make electrons heavier are left out.", "These are the figures of the magnetic order that is given, and can change much with that order.", "The remaining notes are on the crystal's structure and ground state.", "r²SCAN can give a metal moments that are too large, or that the real one lacks, and can choose the wrong order."], "structure": {"cell": {"a": 14.066, "b": 4.03, "c": 7.01, "beta": 119.05}, "sites": [["Cr", "2a", 0, 0, 0], ["V", "2a", 0.2626, 0, 0.276], ["V", "2a", 0.5161, 0, 0.5499], ["Te", "2a", 0.1366, 0, 0.8258], ["Te", "2a", 0.3785, 0, 0.7313], ["Te", "2a", 0.629, 0, 0.3071], ["Te", "2a", 0.8908, 0, 0.2449]], "relaxed_in": "r²SCAN", "starting_structure": "a calculated one from the Materials Project"}, "values": {"plasma_frequency_eV": 1.54, "rms_fermi_velocity_1e5_m_per_s": 2.59, "resistivity_times_mean_free_path_1e-16_ohm_m2": 60.3, "lowest_plasma_frequency_eV": 1.05, "highest_plasma_frequency_eV": 1.98, "resistivity_times_mean_free_path_along_best_axis_1e-16_ohm_m2": 31.4, "resistivity_times_mean_free_path_along_worst_axis_1e-16_ohm_m2": 142, "spin_polarisation_of_current_percent": 72}, "ground_state": {"method": "r²SCAN", "program": "dft", "energy_above_hull_meV_per_atom": 2, "magnetic_order": "ferromagnetic"}, "notes_on_the_results": {"notes": ["The plasma frequency is 1.98 eV along b, 1.45 at 12° from the normal to the bc plane and 1.05 at 12° from c, with a root mean square of 1.54.", "The resistivity times λ is 31.4 × 10⁻¹⁶ Ω m² along b, 92.9 at 3° from the normal to the bc plane and 142 at 3° from c, with a harmonic mean of 60.3.", "The mean plasma frequency is 1.43 eV for the majority spin and 0.58 eV for the minority spin, which add in squares. In these sums the two spins have 0.33 and 0.01 states per eV and atom, with root-mean-square velocities of 2.44 and 5.77 × 10⁵ m/s. With one relaxation time, the current's spin polarisation is 72%, in favour of the majority spin."]}, "run_times": {"this_property": ["r²SCAN single point with band energies, 3 runs (7 atoms, 576 k-points, spin-polarised): from 35 s (bands at 137 k-points) to 45 s (bands at 314 k-points) on 16 vCPUs (AMD EPYC), summing to 2.1 min.", "BoltzTraP2, band interpolation and Boltzmann transport, 2 runs (7 atoms, 8 bands): 3 s (137 irreducible k-points) and 3 s (314 irreducible k-points) on 4 vCPUs (AMD EPYC).", "Together these used 33 vCPU-minutes."]}}